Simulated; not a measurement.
{"material": "amorphous SiO₂/largely crystalline HfO₂ with an oxide layer of Y, at 3.6×10¹⁴ cations/cm²", "family": "thinner and thicker dipole layers between amorphous silica and largely crystalline hafnia", "design": {"dopant": "Y", "codopant": null, "share": 50, "cations": 4}, "added_cations_1e14_per_cm2": {"Y": 3.63}, "method": "Learned potentials made this structure. NEP89 quenched the two films, and PET-MAD relaxed them, and then, with every mass set to 25 u, melted the middle of the stack at 5000 K, held it at 3200 K for 4.5 ps, cooled it to 1400 K in 9 ps and then to 100 K, and relaxed it. r²SCAN at 500 eV (PAW, Γ point, dipole correction) then relaxed it for up to 12 steps, towards 0.12 eV/Å. Atoms tagged 0 stayed where the potentials put them, and those tagged 2 moved as one body. The undoped stacks' and crystalline oxides' values were calculated beforehand in the DFT code, with the same PAW files. A threshold shift is the vacuum step of a blank, which is the same stack with a layer of HfO₂, less this stack's. The blank's layer has as many cations as this one. What HSE06 adds to the blank is taken from a blank with eight. No cell was tested for whether bonds still join the silica to the hafnia.", "check_against_measurements": "At this dose the method failed its check. With La, Al and Y, mean shifts from the blank were 0.165 V off, where predicting no shift gives 0.166, though the three came out in the measured order. From the stack with no layer, which wasn't the check's zero, they were 0.05 V off. The measured values were interpolated or scaled from other doses, and the other elements and quantities are unchecked at this one. Measured with Y alone, in other stacks: −0.14 V for 0.1 nm of its oxide, and −0.22 V for 0.7 nm (Zheng et al., IEEE Transactions on Electron Devices, 2022).", "limits": "There is no silicon channel, gate metal or fixed charge, and the layer was put at the interface by hand. The potentials have no explicit long-range electrostatics. PET-MAD's energies favour large dipoles more than r²SCAN's do, so it probably exaggerates differences between layers. The slab's free faces can set its gap. The melt's height is fixed by an assumed volume for each oxide, which the added thickness mostly repeats.", "note": "This is one small glass. Its step scatters from glass to glass by 0.6 to 1.2 V, depending on the layer, so only the mean of many is a prediction. A state's shares are as the DFT code divides it among the atoms, and another division would give other shares.", "zero_of_the_shifts": "The blank only adds HfO₂ to HfO₂, which should shift nothing, yet its vacuum step lies 0.21 ± 0.05 V from that of the stack with no layer, for an unknown cause. So the zero of these shifts is unsure by about that much, and those from the blank were mostly more negative than the measured ones. This layer's mean shift is negative from the blank and positive from the stack with no layer, so the calculation doesn't show which way it moves a threshold.", "threshold_shift_of_all_cells_V": {"mean": -0.165, "standard_error": 0.071, "cells": 128, "mean_from_the_stack_with_no_layer": 0.048}, "r2SCAN": {"vacuum_step_hafnia_less_silica_eV": -0.563, "slab_gap_eV": 4.233, "highest_filled_state_shares": {"O": 0.94, "Si": 0.0, "Hf": 0.05, "Y": 0.0}, "lowest_empty_state_shares": {"O": 0.41, "Si": 0.03, "Hf": 0.55, "Y": 0.02}, "threshold_shift_V": -1.275, "largest_force_left_eV_per_angstrom": 0.107, "dopants": {"Y": {"effective_coordination_number": 4.55, "oxygen_bond_angstrom": 2.2, "share_of_its_oxygens_on_Si": 0.61, "share_of_its_oxygens_on_Hf": 0.67}}, "Si_O_Si_bridges": 37, "oxygens_on_one_Si": 21, "O_O_bonds": 0}, "structure_from_the_learned_potentials": {"cell_angstrom": [10.5, 10.5, 28.0], "elements": "O Si Si O O Si Si O O Si O O O O O O Si Si O O O O O Si O O O O O Si O O Si Si Si O O O O O Si O Si O O Si O Si O O O O O O Si Si Si O Si O Si O O O O O Si Si Si O O O O O O O Hf O O Hf Hf O Hf O Hf O O Hf O O O Hf O O Hf O Hf O O Hf O O O O Hf O O O Hf Hf O O O Hf O Hf O Hf O O O Hf O Hf O Hf O O O Hf O O Hf O O Hf O Hf O O O Hf O O O O O Y O Y Y Y O O", "tags": "0111011010010010000011001111000001011000110100110100011000110100110110001221211212112121121222211112112222122112222121112112211212111221221121221111111111", "positions_angstrom": [[3.617, 1.126, 7.581], [10.272, 2.373, 11.492], [1.86, 4.331, 15.352], [7.59, 0.792, 10.157], [2.63, 7.328, 5.754], [7.596, 8.03, 14.596], [3.449, 1.026, 11.318], [6.095, 4.151, 5.991], [4.773, 10.478, 14.041], [1.507, 3.139, 6.377], [9.418, 0.23, 6.208], [1.823, 8.255, 10.156], [2.141, 4.634, 6.138], [0.182, 6.115, 6.2], [6.296, 2.989, 10.361], [10.441, 2.784, 6.045], [6.279, 2.517, 6.181], [1.749, 6.162, 6.53], [7.219, 9.412, 7.06], [8.988, 1.961, 8.131], [2.659, 10.171, 11.806], [0.297, 2.089, 12.923], [2.459, 2.173, 5.48], [8.832, 9.543, 7.161], [6.845, 1.443, 12.637], [4.599, 8.266, 11.358], [9.068, 8.159, 13.911], [9.061, 0.308, 13.863], [9.32, 8.074, 6.764], [2.61, 7.685, 8.85], [4.846, 8.746, 6.521], [6.202, 2.205, 7.78], [6.778, 5.261, 6.982], [4.141, 10.018, 16.976], [9.443, 6.507, 7.136], [10.154, 1.172, 10.448], [4.558, 8.465, 17.157], [1.699, 2.822, 7.972], [9.465, 6.393, 8.768], [7.808, 2.2, 5.73], [9.968, 9.504, 13.539], [6.169, 6.32, 10.839], [3.26, 8.761, 6.297], [8.235, 5.843, 12.17], [5.09, 1.649, 5.465], [9.194, 1.832, 6.506], [2.676, 1.6, 10.007], [1.64, 8.893, 11.629], [9.324, 9.931, 8.659], [7.549, 6.978, 15.825], [3.969, 6.852, 9.163], [2.619, 8.9, 7.775], [6.53, 4.688, 8.481], [9.768, 3.715, 10.902], [6.432, 1.465, 11.094], [3.077, 2.262, 8.608], [6.088, 8.315, 7.427], [6.265, 6.781, 6.937], [6.721, 6.205, 12.437], [3.358, 2.096, 12.471], [3.602, 1.123, 5.95], [4.996, 0.742, 10.844], [8.343, 5.433, 6.637], [1.749, 6.509, 8.138], [9.053, 3.545, 14.724], [7.002, 9.359, 15.25], [5.746, 3.326, 8.858], [8.986, 0.851, 9.349], [5.159, 7.457, 10.14], [5.972, 8.356, 9.06], [3.092, 10.142, 5.447], [4.138, 3.494, 8.708], [5.436, 0.451, 16.611], [0.404, 7.994, 20.529], [0.452, 9.745, 22.484], [1.4, 7.752, 16.768], [1.818, 9.743, 21.009], [1.63, 6.324, 18.93], [1.303, 9.622, 18.85], [7.067, 2.737, 21.028], [0.187, 7.841, 18.377], [5.656, 0.992, 20.539], [6.573, 0.786, 14.576], [0.004, 0.959, 16.952], [9.659, 4.488, 22.12], [6.962, 6.395, 18.71], [8.511, 9.741, 22.549], [5.521, 4.804, 18.322], [8.032, 1.452, 16.093], [8.178, 4.486, 20.741], [5.868, 5.19, 13.342], [7.067, 6.238, 21.027], [3.254, 9.742, 22.544], [8.513, 6.241, 22.549], [1.818, 2.742, 21.006], [6.839, 9.94, 18.781], [3.236, 6.751, 17.338], [1.306, 2.779, 15.365], [3.327, 4.065, 14.705], [7.07, 9.739, 21.023], [6.706, 4.284, 16.584], [8.938, 8.572, 17.812], [5.697, 2.737, 22.5], [5.652, 4.486, 20.541], [1.817, 6.244, 21.009], [2.933, 7.994, 20.725], [4.617, 3.004, 18.214], [8.182, 7.989, 20.736], [9.657, 7.99, 22.119], [0.68, 4.513, 18.427], [6.555, 7.621, 13.335], [5.653, 7.982, 20.541], [8.512, 2.736, 22.553], [9.659, 0.99, 22.118], [5.698, 6.235, 22.5], [8.768, 1.618, 17.856], [0.402, 4.492, 20.528], [1.727, 0.81, 17.974], [4.191, 6.119, 18.901], [2.8, 0.137, 16.23], [0.454, 2.743, 22.485], [9.953, 1.915, 14.886], [2.037, 4.843, 16.903], [4.4, 4.491, 22.121], [5.696, 9.739, 22.49], [1.434, 7.485, 14.732], [9.9, 5.976, 17.803], [2.936, 0.991, 20.723], [0.934, 5.498, 14.697], [4.4, 7.99, 22.121], [4.628, 5.557, 16.545], [3.777, 0.16, 18.456], [5.52, 1.31, 18.502], [2.931, 4.495, 20.725], [0.453, 6.241, 22.486], [7.042, 8.173, 17.766], [0.406, 0.997, 20.527], [4.402, 0.99, 22.12], [0.092, 9.315, 12.015], [9.574, 3.397, 17.682], [8.184, 0.989, 20.733], [5.334, 4.392, 15.069], [3.255, 2.742, 22.536], [3.255, 6.244, 22.541], [0.727, 9.401, 14.536], [7.187, 2.475, 18.866], [3.322, 7.35, 15.076], [3.345, 1.708, 14.51], [5.414, 2.432, 14.871], [8.412, 5.208, 10.152], [4.297, 8.502, 13.412], [8.66, 5.01, 16.246], [1.611, 2.661, 18.821], [2.139, 7.861, 12.786]]}, "structure_after_r2SCAN": {"cell_angstrom": [10.5, 10.5, 28.0], "elements": "O Si Si O O Si Si O O Si O O O O O O Si Si O O O O O Si O O O O O Si O O Si Si Si O O O O O Si O Si O O Si O Si O O O O O O Si Si Si O Si O Si O O O O O Si Si Si O O O O O O O Hf O O Hf Hf O Hf O Hf O O Hf O O O Hf O O Hf O Hf O O Hf O O O O Hf O O O Hf Hf O O O Hf O Hf O Hf O O O Hf O Hf O Hf O O O Hf O O Hf O O Hf O Hf O O O Hf O O O O O Y O Y Y Y O O", "tags": "0111011010010010000011001111000001011000110100110100011000110100110110001221211212112121121222211112112222122112222121112112211212111221221121221111111111", "positions_angstrom": [[3.617, 1.126, 7.581], [10.331, 2.388, 11.495], [2.025, 4.527, 15.223], [7.61, 0.787, 10.126], [2.63, 7.328, 5.754], [7.728, 8.193, 14.526], [3.527, 1.066, 11.286], [6.095, 4.151, 5.991], [4.966, 10.618, 14.0], [1.507, 3.139, 6.377], [9.418, 0.23, 6.208], [1.838, 8.319, 10.126], [2.141, 4.634, 6.138], [0.182, 6.115, 6.2], [6.315, 3.003, 10.346], [10.441, 2.784, 6.045], [6.279, 2.517, 6.181], [1.749, 6.162, 6.53], [7.219, 9.412, 7.06], [8.988, 1.961, 8.131], [2.767, 10.211, 11.819], [0.467, 2.075, 12.876], [2.459, 2.173, 5.48], [8.832, 9.543, 7.161], [6.951, 1.526, 12.576], [4.608, 8.264, 11.337], [9.176, 8.347, 13.812], [9.109, 0.47, 13.821], [9.32, 8.074, 6.764], [2.61, 7.685, 8.85], [4.846, 8.746, 6.521], [6.202, 2.205, 7.78], [6.778, 5.261, 6.982], [4.302, 10.306, 16.837], [9.443, 6.507, 7.136], [10.178, 1.219, 10.419], [4.704, 8.757, 16.964], [1.699, 2.822, 7.972], [9.465, 6.393, 8.768], [7.808, 2.2, 5.73], [10.052, 9.699, 13.454], [6.234, 6.383, 10.812], [3.26, 8.761, 6.297], [8.366, 6.124, 12.108], [5.09, 1.649, 5.465], [9.194, 1.832, 6.506], [2.693, 1.573, 9.989], [1.676, 8.989, 11.584], [9.324, 9.931, 8.659], [7.75, 7.102, 15.698], [3.969, 6.852, 9.163], [2.619, 8.9, 7.775], [6.53, 4.688, 8.481], [9.761, 3.73, 10.967], [6.481, 1.488, 11.065], [3.077, 2.262, 8.608], [6.088, 8.315, 7.427], [6.265, 6.781, 6.937], [6.843, 6.438, 12.386], [3.483, 2.197, 12.373], [3.602, 1.123, 5.95], [5.058, 0.737, 10.809], [8.343, 5.433, 6.637], [1.749, 6.509, 8.138], [9.248, 3.645, 14.639], [7.188, 9.478, 15.343], [5.746, 3.326, 8.858], [9.008, 0.856, 9.344], [5.166, 7.456, 10.127], [5.972, 8.356, 9.06], [3.092, 10.142, 5.447], [4.138, 3.494, 8.708], [5.597, 0.734, 16.46], [0.65, 8.357, 20.332], [0.699, 10.108, 22.287], [1.591, 8.063, 16.622], [2.065, 10.106, 20.812], [1.841, 6.636, 18.742], [1.522, 9.944, 18.673], [7.314, 3.099, 20.83], [0.403, 8.142, 18.213], [5.902, 1.354, 20.342], [6.755, 0.954, 14.553], [0.168, 1.215, 16.875], [9.906, 4.85, 21.922], [7.181, 6.76, 18.496], [8.758, 10.104, 22.352], [5.754, 5.166, 18.164], [8.198, 1.612, 16.084], [8.425, 4.849, 20.544], [6.042, 5.396, 13.288], [7.314, 6.6, 20.83], [3.5, 10.104, 22.346], [8.76, 6.604, 22.352], [2.065, 3.105, 20.809], [7.22, 10.386, 18.54], [3.42, 7.023, 17.176], [1.499, 2.967, 15.282], [3.498, 4.272, 14.578], [7.317, 10.101, 20.826], [6.897, 4.509, 16.453], [9.186, 8.88, 17.58], [5.944, 3.1, 22.302], [5.898, 4.849, 20.344], [2.064, 6.606, 20.812], [3.18, 8.357, 20.528], [4.807, 3.351, 18.021], [8.428, 8.351, 20.538], [9.904, 8.352, 21.922], [0.857, 4.799, 18.259], [6.653, 7.865, 13.272], [5.9, 8.345, 20.343], [8.758, 3.099, 22.355], [9.906, 1.353, 21.921], [5.944, 6.598, 22.303], [8.923, 1.776, 17.861], [0.648, 4.855, 20.33], [1.925, 1.145, 17.834], [4.412, 6.469, 18.741], [2.959, 0.42, 16.095], [0.701, 3.106, 22.288], [10.132, 2.031, 14.875], [2.23, 5.114, 16.741], [4.647, 4.854, 21.924], [5.943, 10.102, 22.293], [1.482, 7.641, 14.642], [10.11, 6.269, 17.605], [3.182, 1.354, 20.526], [1.022, 5.644, 14.581], [4.647, 8.353, 21.924], [4.834, 5.848, 16.388], [3.989, 0.475, 18.309], [5.708, 1.678, 18.31], [3.178, 4.858, 20.528], [0.7, 6.604, 22.288], [7.295, 8.543, 17.52], [0.653, 1.359, 20.33], [4.648, 1.352, 21.922], [0.153, 9.489, 11.926], [9.77, 3.606, 17.63], [8.431, 1.352, 20.535], [5.506, 4.592, 14.989], [3.501, 3.105, 22.339], [3.501, 6.607, 22.343], [0.823, 9.604, 14.433], [7.375, 2.842, 18.7], [3.382, 7.49, 14.935], [3.55, 1.932, 14.42], [5.629, 2.635, 14.733], [8.457, 5.238, 10.193], [4.334, 8.689, 13.354], [8.871, 5.165, 16.13], [1.862, 3.003, 18.65], [2.143, 7.937, 12.715]]}, "run_times": ["melt and quench of 2 cells with the learned potential PET-MAD, 64 runs (154 atoms): 2,004 to 4,438 s each on 4 vCPUs (AMD EPYC, Intel Xeon).", "r²SCAN relaxation, 128 runs (154 atoms): 98 to 738 s each on 16 vCPUs (AMD EPYC, Intel Xeon).", "HSE06 single point, 4 runs (154 atoms): 364 to 607 s each on 16 vCPUs (AMD EPYC)."]}